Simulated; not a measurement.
{"title": "First ligand exchange, on hydroxylated monoclinic ZrO₂(-111), with 4.5 bridging OH per nm²: TaCl₅ binds at O–H and loses Cl as HCl", "sort": "first ligand exchange", "process": "Steps of this sort occur in a precursor's half-cycle of atomic layer deposition. These molecules and this surface are one of many combinations that were calculated for comparison, and need not be a working process.", "equation": "O–H* + TaCl₅ → O–TaCl₄* + HCl", "notation": "A star marks what is bound to the surface.", "surface": "hydroxylated monoclinic ZrO₂(-111), with 4.5 bridging OH per nm²", "molecules": ["TaCl₅, tantalum pentachloride", "HCl, hydrogen chloride"], "series": [{"series": "on several surfaces: TaCl₅ binds at X–H and loses Cl as HCl", "what_changes": "the surface", "here": "hydroxylated monoclinic ZrO₂(-111), with 4.5 bridging OH per nm²"}, {"series": "on hydroxylated monoclinic ZrO₂(-111), with 4.5 bridging OH per nm²: TaL₅ binds at O–H and loses L as HL", "what_changes": "the ligand L", "here": "Cl"}, {"series": "on hydroxylated monoclinic ZrO₂(-111), with 4.5 bridging OH per nm²: TaCl₅ loses one Cl after another, the first as it arrives from the gas", "what_changes": "the number of ligands already lost", "here": 0}], "method": {"slab": "The slab was cut from the bulk crystal, with 3 trilayers, of which the lowest is held. Water was split on it, at places that were sought with the learned potential PET-MAD and ranked in r²SCAN+rVV10. Its back has the same ending, which is held too. The cell has r²SCAN+rVV10's own lattice constants. Every OH bridges two Zr, whereas half of those on the like face of HfO₂ are terminal, so the two differ in their sites as well as their cation. For this record DFT relaxed all but the 45 held atoms of the slab's 126 (Zr₃₆H₁₂O₇₈), in a periodic cell of 11.97 by 12.18 Å at 114° (1.33 nm²) that is 27.5 Å high.", "dft": "Plane-wave PAW DFT in our DFT code, with a cutoff of 540 eV (around which the plane waves fade out), the Γ point alone, Gaussian smearing of 0.01 eV and a dipole correction. Each gas is one molecule in a box, at the same cutoff. Structures were converged on r²SCAN+rVV10's own forces, to 0.03 eV/Å unless a doubt says otherwise, by our optimiser, in which a learned potential only chooses the next point. Each energy is then a single point with a search for lower electronic states, magnetic ones included. The values in HSE06-D3(BJ), rev-vdW-DF2, RPBE and ωB97M-V are such single points on r²SCAN+rVV10's structures, and not those methods' own minima or saddles. RPBE has no dispersion term, so can put a state that dispersion binds, as it does a large adsorbed molecule, far too high.", "search": "Paths were searched with the potential PET-MAD (PET-MAD-S 1.6, learned from r²SCAN without spin), with D3(BJ) added. From 22 choices of reacting atoms it relaxed 204 poses with the bonds half made, tried to climb from 36 of them to saddles, and drove the bonds from 20 other starts, and found 13 paths, repeats included. The choices were of these sorts: at an OH bonded to two Zr, with that group's own hydrogen; at an O atom bonded to three Zr, with the proton of a neighbour, an OH bonded to two Zr; at an OH bonded to two Zr, with that group's own hydrogen, from a start that also touches an O atom bonded to three Zr. A second learned potential made 170 further searches for saddles and relaxed 200 poses of the adsorbed gas. 5 of the lowest paths were then tried in DFT. The record gives one that runs downhill from the gas if there is one, and otherwise the lowest, preferring those without side reactions. Each saddle has a negative curvature in DFT, and was followed down on both sides. A lower path, or another reaction altogether, may exist. Any barrier between the gas and the path's start wasn't searched for in DFT.", "zero_point_terms": "They are harmonic, from the vibrations of 12 atoms at and around the reacting bonds, with all the others held. Each is for r²SCAN+rVV10's own states, and needn't suit a method whose value is between others.", "warnings": "The optimiser's points go through the program's interface for dynamics, which can warn of a trajectory's energy whenever the search jumps to an unrelated structure. A real change of electronic state at a given structure shows against its single point, and is then listed as a doubt."}, "known_errors": ["This sort of step missed our check against measurements. Against 4 measured apparent activation energies, of silanes with silica's OH and of water with Al–CH₃, with zero-point terms added, r²SCAN+rVV10 was off by 0.27 eV on average (31% of their mean size), and too low in 2. On the same structures the error was 0.26 eV (30%) in HSE06-D3(BJ), 0.28 eV (33%) in rev-vdW-DF2, 0.48 eV (56%) in RPBE. Of 5 differences over 0.3 eV between those cases, r²SCAN+rVV10 had the right sign in 3, and was off by 0.45 eV (55%) on average. One reference was measured in supercritical CO₂, and one is our slope through two measured rates. No barrier of a metal precursor, or on a nitride, was checked. As a rough test of energies, one molecule's ligand exchanges in r²SCAN+rVV10 released this share of a whole cycle's measured heat, which includes the film's condensation: 72% for Al₂O₃.", "In 97 random steps of this kind, searched with one potential, a second search with twice the tries found a path more than 0.1 eV lower, or one with no barrier, in 16, where barriers averaged 0.9 eV. Three slower ones hadn't ended, and neither search can find a mechanism that wasn't among its routes.", "On our structures, mostly of non-metals, VASP's single points repeated 133 of r²SCAN+rVV10's barriers to 0.008 eV on average (1% of their mean size), and 159 reaction energies to 0.012 eV (1%). A finer k-mesh moved such values by under 0.01 eV on average (under 1%), and by 0.17 eV at most.", "Energies are electronic ones, extrapolated to no smearing, with no zero-point, thermal or entropy terms and no spin–orbit coupling. They hold for this slab and coverage, and the slab's size wasn't varied for this case."], "reacting_bonds": {"site_and_mechanism": "at an OH bonded to two Zr, with that group's own hydrogen, from a start that also touches an O atom bonded to three Zr", "bonds_to_form": ["H125–Cl129", "Ta127–O119"], "bonds_to_break": ["O119–H125"], "pairs_that_the_search_drew_together": ["Ta127–O107"], "bonds_free_to_break_or_stay": ["Ta127–Cl129"]}, "outcome": "Two saddles were found on the path. After that the atoms had to be dragged into the product's bonding, and fell out of it when they were let go, so the path's end is no minimum. The path's largest rise is from intermediate 2 to the products apart.", "values": [{"quantity": "barrier, for a part of the step", "definition": "The energy of saddle 2 less that of the adsorbed complex. It's the path's largest rise from a minimum to a later saddle. The path itself starts 0.06 eV above the latter, and no barrier between those two was calculated. In HSE06-D3(BJ), another of the path's saddles or minima gives a larger value, which is the one given.", "eV": {"r²SCAN+rVV10": 0.5, "HSE06-D3(BJ)": 0.44, "rev-vdW-DF2": 0.53, "RPBE": 0.72, "ωB97M-V": 0.5}, "agreement": "The slab's 4 methods with dispersion span 0.09 eV, or 18% of r²SCAN+rVV10's value.", "zero_point_term_to_add_eV": {"r²SCAN+rVV10": -0.05}}, {"quantity": "saddle's energy from the gas, for a part of the step", "definition": "The energy of saddle 2 less that of the reactants apart. It's negative where the saddle lies below the gas's level. In HSE06-D3(BJ), another of the path's saddles or minima gives a larger value, which is the one given.", "eV": {"r²SCAN+rVV10": -2.21, "HSE06-D3(BJ)": -2.61, "rev-vdW-DF2": -1.81, "RPBE": -0.19, "ωB97M-V": -2.32}, "agreement": "The slab's 4 methods with dispersion agree on the sign, and span 0.80 eV, or 36% of r²SCAN+rVV10's value. RPBE, without dispersion, has the same sign as r²SCAN+rVV10.", "zero_point_term_to_add_eV": {"r²SCAN+rVV10": -0.06}}, {"quantity": "largest rise", "definition": "Each method's own largest rise from one state to a later one, between the reactants and the products, among the states that it calculated. In r²SCAN+rVV10 it's from intermediate 2 to the products apart.", "eV": {"r²SCAN+rVV10": 1.13, "HSE06-D3(BJ)": 1.19, "rev-vdW-DF2": 0.99, "RPBE": 0.72, "ωB97M-V": 1.06}, "agreement": "The slab's 4 methods with dispersion span 0.20 eV, or 18% of r²SCAN+rVV10's value.", "zero_point_term_to_add_eV": {"r²SCAN+rVV10": -0.13}}, {"quantity": "adsorption energy", "definition": "The energy of the adsorbed complex less that of the reactants apart. It's negative where the gas binds. The value includes a change of the surface's own, in which Zr103–O119 parted. Only places near the reacting sites were searched.", "eV": {"r²SCAN+rVV10": -2.7, "HSE06-D3(BJ)": -3.05, "rev-vdW-DF2": -2.34, "RPBE": -0.91, "ωB97M-V": -2.81}, "agreement": "The slab's 4 methods with dispersion agree on the sign, and span 0.71 eV, or 26% of r²SCAN+rVV10's value. RPBE, without dispersion, has the same sign as r²SCAN+rVV10.", "zero_point_term_to_add_eV": {"r²SCAN+rVV10": 0.0}}, {"quantity": "reaction energy", "definition": "The energy of the products apart less that of the reactants apart. It's negative where the step releases energy. The surface after was relaxed from this path's end, and may not be in its lowest form.", "eV": {"r²SCAN+rVV10": -2.45, "HSE06-D3(BJ)": -2.95, "rev-vdW-DF2": -2.08, "RPBE": -0.89, "ωB97M-V": -2.7}, "agreement": "The slab's 4 methods with dispersion agree on the sign, and span 0.87 eV, or 36% of r²SCAN+rVV10's value. RPBE, without dispersion, has the same sign as r²SCAN+rVV10.", "zero_point_term_to_add_eV": {"r²SCAN+rVV10": -0.13}}, {"quantity": "reaction energy to the lowest product found", "definition": "The same equation's energy, to the lowest product of a separate search over sites and conformers, which a learned potential proposed and DFT relaxed. No path to that product was calculated. This case's series take this value. Its route or site, before it relaxed: at an O atom bonded to three Zr, with the proton of a neighbour, an OH bonded to two Zr. In it O110 is bonded to Ta127, Zr97, Zr105 and Zr101; O119 is bonded to Ta127 and Zr97; Ta127 is bonded to O119, O110, Cl130, Cl131, Cl132 and Cl128. It's the lower of the two in r²SCAN+rVV10, but in RPBE the product of the plain reaction energy lies lower.", "eV": {"r²SCAN+rVV10": -2.63, "HSE06-D3(BJ)": -3.02, "rev-vdW-DF2": -2.23, "RPBE": -0.82, "ωB97M-V": -2.92}, "agreement": "The slab's 4 methods with dispersion agree on the sign, and span 0.79 eV, or 30% of r²SCAN+rVV10's value. RPBE, without dispersion, has the same sign as r²SCAN+rVV10."}], "notes": ["Where two minima follow each other on the path, the saddle between them wasn't located. They can differ in conformation or in bonding.", "No rate is given, since the barrier or the vibrations that were calculated don't support one."], "states": {"about": "All of these are r²SCAN+rVV10's, unless a key names another method. An atom's number is its place in the cell, and a bonded neighbour is any atom within about 1.3 times the sum of the covalent radii, which at a saddle can be a mere contact. Energies count from the surface before the step, with any arriving gas far away. An imaginary wavenumber is from DFT's curvature along a direction that the optimiser's model gave, so its size is a lower limit. Stiff vibrations are the harmonic ones above 1300 cm⁻¹, of the atoms around the reacting bonds alone. A slab's gap and edges are those of the whole thin slab at its k-points, surface states and underside included, so they aren't the material's own. Where a molecule has no bound empty level, its LUMO is a state of its box. The dipole is the whole cell's, and is positive where its positive end is on top.", "in_order": [{"state": "the surface before the step", "is": "a minimum", "lengths_Å": {"O119–H125": 0.96}, "stiff_vibrations_per_cm": [3777], "bonded_neighbours_Å": {"O107": "Zr100 2.05, Zr103 2.17, Zr97 2.20", "O119": "H125 0.96, Zr97 2.19, Zr103 2.36", "H125": "O119 0.96"}, "bader_charges_e": {"O107": -1.3, "O119": -1.26, "H125": 0.56}, "gap_eV": {"r²SCAN+rVV10": 4.43, "HSE06-D3(BJ)": 5.56}, "band_edges_from_the_vacuum_eV": {"r²SCAN+rVV10": {"highest_filled": -6.52, "lowest_empty": -2.09}, "HSE06-D3(BJ)": {"highest_filled": -7.22, "lowest_empty": -1.67}}, "dipole_e_Å": 0.0}, {"state": "the arriving gas", "is": "a molecule of TaCl₅", "lengths_Å": {"Ta127–Cl129": 2.27}, "bonded_neighbours_Å": {"Ta127": "Cl128 2.27, Cl130 2.27, Cl129 2.27, Cl132 2.32, Cl131 2.32", "Cl129": "Ta127 2.27"}, "bader_charges_e": {"Ta127": 2.56, "Cl129": -0.5}, "homo_lumo_gap_eV": {"r²SCAN+rVV10": 3.79, "HSE06-D3(BJ)": 4.69}}, {"state": "the adsorbed complex", "is": "a minimum off the path, the lowest that was found with the gas whole, which may lie at another site", "energy_eV": -2.7, "lengths_Å": {"Ta127–Cl129": 2.45, "Ta127–O119": 1.95, "Cl132–Zr100": 2.82}, "stiff_vibrations_per_cm": [2595], "bonded_neighbours_Å": {"Zr100": "O79 2.03, O94 2.09, O113 2.10, O107 2.11, O109 2.23, O89 2.30, Cl132 2.82", "O119": "H125 1.03, Ta127 1.95, Zr97 2.30", "Ta127": "O119 1.95, Cl131 2.30, Cl128 2.32, Cl130 2.32, Cl129 2.45, Cl132 2.50", "Cl129": "Ta127 2.45, Zr103 2.88", "Cl132": "Ta127 2.50, Zr100 2.82"}, "bader_charges_e": {"Zr100": 2.66, "O119": -1.27, "Ta127": 2.72, "Cl129": -0.65, "Cl132": -0.66, "sum over the atoms from the gas": -0.22}, "gap_eV": {"r²SCAN+rVV10": 2.82, "HSE06-D3(BJ)": 3.82}, "dipole_e_Å": -0.67, "other_bonds_since_the_reactants": "Zr100–Cl132 and Zr103–Cl129 formed, and Zr103–O119 parted"}, {"state": "the path's start", "is": "a minimum", "energy_eV": -2.64, "lengths_Å": {"H125–Cl129": 3.45, "Ta127–O119": 1.95, "O119–H125": 1.02, "Ta127–O107": 3.63, "Ta127–Cl129": 2.3}, "other_bonds_since_the_reactants": "Zr100–Cl130 and Zr103–Cl132 formed, and Zr103–O119 parted"}, {"state": "saddle 1", "is": "a saddle", "energy_eV": -2.23, "lengths_Å": {"H125–Cl129": 2.41, "Ta127–O119": 2.02, "O119–H125": 0.97, "Ta127–O107": 2.96, "Ta127–Cl129": 2.36}, "angles_deg": {"O119–H125–Cl129": 101, "Ta127–Cl129–H125": 65, "H125–O119–Ta127": 113, "Cl129–Ta127–O119": 78}, "imaginary_wavenumber_per_cm": 60, "stiff_vibrations_per_cm": [3744], "bonded_neighbours_Å": {"O107": "Zr97 2.17, Zr100 2.21, Zr103 2.24", "O119": "H125 0.97, Ta127 2.02, Zr97 2.24", "H125": "O119 0.97", "Ta127": "O119 2.02, Cl128 2.31, Cl131 2.35, Cl129 2.36, Cl132 2.40, Cl130 2.47", "Cl129": "Ta127 2.36"}, "bader_charges_e": {"O107": -1.34, "O119": -1.24, "H125": 0.61, "Ta127": 2.71, "Cl129": -0.55}, "gap_eV": {"r²SCAN+rVV10": 2.68, "HSE06-D3(BJ)": 3.68}, "dipole_e_Å": -0.66, "other_bonds_since_the_reactants": "Zr100–Cl130 and Zr103–Cl132 formed, and Zr103–O119 parted"}, {"state": "intermediate 1", "is": "a minimum", "energy_eV": -2.65, "lengths_Å": {"H125–Cl129": 2.22, "Ta127–O119": 2.07, "O119–H125": 0.97, "Ta127–O107": 2.08, "Ta127–Cl129": 2.44}, "other_bonds_since_the_reactants": "Zr100–Cl130 and Zr103–Cl132 formed, and Zr103–O119 parted"}, {"state": "saddle 2", "is": "a saddle", "energy_eV": -2.21, "lengths_Å": {"H125–Cl129": 1.69, "Ta127–O119": 1.97, "O119–H125": 1.07, "Ta127–O107": 2.03, "Ta127–Cl129": 3.18}, "angles_deg": {"O119–H125–Cl129": 149, "Ta127–Cl129–H125": 50, "H125–O119–Ta127": 103, "Cl129–Ta127–O119": 57}, "imaginary_wavenumber_per_cm": 111, "stiff_vibrations_per_cm": [2032], "bonded_neighbours_Å": {"O107": "Ta127 2.03, Zr100 2.32, Zr97 2.37, Zr103 2.46", "O119": "H125 1.07, Ta127 1.97, Zr97 2.13", "H125": "O119 1.07, Cl129 1.69", "Ta127": "O119 1.97, O107 2.03, Cl128 2.32, Cl131 2.34, Cl132 2.44, Cl130 2.46", "Cl129": "H125 1.69"}, "bader_charges_e": {"O107": -1.32, "O119": -1.26, "H125": 0.6, "Ta127": 2.73, "Cl129": -0.68}, "gap_eV": {"r²SCAN+rVV10": 2.51, "HSE06-D3(BJ)": 3.44}, "dipole_e_Å": -1.17, "other_bonds_since_the_reactants": "Zr100–Cl130 and Zr103–Cl132 formed, and Zr103–O119 parted"}, {"state": "intermediate 2", "is": "a minimum", "energy_eV": -3.57, "lengths_Å": {"H125–Cl129": 1.93, "Ta127–O119": 1.97, "O119–H125": 1.01, "Ta127–O107": 1.96, "Ta127–Cl129": 4.63}, "stiff_vibrations_per_cm": [2880], "bonded_neighbours_Å": {"O107": "Ta127 1.96, Zr100 2.29, Zr97 2.44, Zr103 2.63", "O119": "H125 1.01, Ta127 1.97, Zr97 2.21", "H125": "O119 1.01", "Ta127": "O107 1.96, O119 1.97, Cl128 2.32, Cl131 2.33, Cl130 2.38, Cl132 2.45", "Cl129": "Zr101 2.64"}, "bader_charges_e": {"O107": -1.31, "O119": -1.27, "H125": 0.63, "Ta127": 2.78, "Cl129": -0.72}, "gap_eV": {"r²SCAN+rVV10": 3.16, "HSE06-D3(BJ)": 4.11}, "dipole_e_Å": -0.82, "other_bonds_since_the_reactants": "Zr101–Cl129 and Zr103–Cl132 formed, and Zr103–O107 and Zr103–O119 parted"}, {"state": "the path's end", "is": "no minimum, but the point to which the atoms were dragged", "energy_eV": -2.52, "lengths_Å": {"H125–Cl129": 1.28, "Ta127–O119": 1.8, "O119–H125": 5.06, "Ta127–O107": 2.06, "Ta127–Cl129": 6.11}, "other_bonds_since_the_reactants": "Zr100–Cl130 and Zr103–Cl132 formed, and Zr103–O119 parted"}, {"state": "the surface after the step", "is": "a minimum", "lengths_Å": {"Ta127–O119": 1.8, "Ta127–O107": 2.07}, "bonded_neighbours_Å": {"O107": "Ta127 2.07, Zr97 2.28, Zr100 2.29, Zr103 2.47", "O119": "Ta127 1.80, Zr97 2.18", "Ta127": "O119 1.80, O107 2.07, Cl128 2.33, Cl131 2.36, Cl132 2.47, Cl130 2.53"}, "bader_charges_e": {"O107": -1.35, "O119": -1.11, "Ta127": 2.73}, "gap_eV": {"r²SCAN+rVV10": 3.54, "HSE06-D3(BJ)": 4.59}, "band_edges_from_the_vacuum_eV": {"r²SCAN+rVV10": {"highest_filled": -7.61, "lowest_empty": -4.07}, "HSE06-D3(BJ)": {"highest_filled": -8.32, "lowest_empty": -3.74}}, "dipole_e_Å": -0.79, "other_bonds_since_the_reactants": "Zr100–Cl130 and Zr103–Cl132 formed, and Zr103–O119 parted"}, {"state": "the leaving gas", "is": "a molecule of HCl", "lengths_Å": {"H125–Cl129": 1.28}, "stiff_vibrations_per_cm": [2970], "bonded_neighbours_Å": {"H125": "Cl129 1.28", "Cl129": "H125 1.28"}, "bader_charges_e": {"H125": 0.29, "Cl129": -0.29}, "homo_lumo_gap_eV": {"r²SCAN+rVV10": 7.77, "HSE06-D3(BJ)": 8.29}}]}, "structures": {"about": "Positions in Å of the reacting groups and the atoms that hold them, with the vacuum along +z. The slab is periodic in its plane, so two bonded atoms may be printed a cell apart. The minima and saddles are r²SCAN+rVV10's.", "the path's start": "Zr97 7.70 2.00 14.27; Zr100 10.21 -0.39 14.46; Zr103 10.71 3.59 14.69; O107 9.76 1.65 14.73; O119 7.69 0.98 16.34; H125 7.02 0.21 16.20; Ta127 8.51 1.17 18.10; Cl128 9.73 1.45 20.05; Cl129 6.68 2.29 18.93; Cl130 10.57 0.06 17.21; Cl131 7.71 -0.94 18.65; Cl132 9.40 3.29 17.24", "saddle 1": "Zr97 7.70 2.03 14.29; Zr100 10.24 -0.40 14.47; Zr103 10.75 3.61 14.73; O107 9.70 1.66 15.05; O119 7.68 2.05 16.54; H125 6.83 2.30 16.91; Ta127 9.04 1.54 17.93; Cl128 10.10 1.38 19.99; Cl129 7.41 2.65 19.22; Cl130 10.94 0.12 17.20; Cl131 7.94 -0.53 18.14; Cl132 10.25 3.56 17.48", "saddle 2": "Zr97 7.63 2.07 14.31; Zr100 10.26 -0.47 14.50; Zr103 10.80 3.70 14.75; O107 9.69 1.60 15.38; O119 7.77 2.64 16.36; H125 7.26 3.19 17.11; Ta127 9.21 1.73 17.35; Cl128 9.93 1.71 19.56; Cl129 7.21 3.81 18.68; Cl130 10.78 -0.16 17.19; Cl131 7.57 0.18 17.96; Cl132 10.46 3.82 17.37", "the surface after the step": "Zr97 7.63 2.05 14.36; Zr100 10.27 -0.47 14.47; Zr103 10.80 3.68 14.75; O107 9.65 1.57 15.32; O119 7.57 2.24 16.54; Ta127 9.06 1.57 17.30; Cl128 8.85 2.11 19.55; Cl130 11.15 0.15 17.30; Cl131 8.07 -0.51 17.79; Cl132 10.35 3.68 17.36"}, "run_times": ["search for the step's paths with the learned potential PET-MAD and D3(BJ) (132 atoms): 6,778 s on 16 vCPUs (AMD EPYC).", "first guesses at the step's saddles with the learned potential PET-MAD and D3(BJ) (132 atoms): 481 s on 16 vCPUs (AMD EPYC).", "searches for saddles and their ends with a learned potential, and not DFT, 3 runs (132 atoms): 40 to 432 s each on one shared H100.", "turning groups about their bonds, with no energies: 2 s on 4 vCPUs (Intel Xeon).", "relaxations with a learned potential, and not DFT, 2 runs (130 to 132 atoms): 37 to 39 s each on one shared H100.", "checks of the proposed structures with the learned potential PET-MAD and D3(BJ), 2 runs (132 atoms): 47 to 308 s each on 8 vCPUs (Intel Xeon).", "r²SCAN+rVV10 relaxation in our DFT code, with the learned potential PET-MAD choosing the steps, 11 runs (126 to 132 atoms): 38 to 279 s each on 16 vCPUs (AMD EPYC, Intel Xeon).", "r²SCAN+rVV10 single point in our DFT code, with a search for lower electronic states, 17 runs (126 to 132 atoms): 76 to 616 s each on 16 vCPUs (AMD EPYC, Intel Xeon, Intel Xeon Platinum 8488C).", "r²SCAN+rVV10 relaxation of a molecule in our DFT code, with the learned potential PET-MAD choosing the steps, 2 runs (2 to 6 atoms): 13 to 15 s each on 8 vCPUs (AMD EPYC, Intel Xeon).", "r²SCAN+rVV10 single point of a molecule in our DFT code, with a search for lower electronic states, 2 runs (2 to 6 atoms): 25 to 27 s each on 8 vCPUs (AMD EPYC).", "r²SCAN+rVV10 search for saddles and their ends in our DFT code, with the learned potential PET-MAD choosing the steps (132 atoms): 2,154 s on 16 vCPUs (AMD EPYC).", "search for the lowest product with the learned potential PET-MAD and D3(BJ) (132 atoms): 681 s on 16 vCPUs (AMD EPYC).", "rev-vdW-DF2 single point in our DFT code, with a search for lower electronic states, 2 runs (126 to 130 atoms): 55 to 68 s each on 16 vCPUs (AMD EPYC, Intel Xeon).", "RPBE single point in our DFT code, with a search for lower electronic states, 2 runs (126 to 130 atoms): 30 to 67 s each on 16 vCPUs (AMD EPYC).", "HSE06-D3(BJ) single point in our DFT code, with a search for lower electronic states (130 atoms): 21 s on one H100.", "ωB97M-V single point in our DFT code, with a search for lower electronic states (130 atoms): 2,009 s on 16 vCPUs (AMD EPYC).", "rev-vdW-DF2 single point of a molecule in our DFT code, with a search for lower electronic states, 2 runs (2 to 6 atoms): 28 to 38 s each on 8 vCPUs (Intel Xeon).", "RPBE single point of a molecule in our DFT code, with a search for lower electronic states, 2 runs (2 to 6 atoms): 15 to 23 s each on 8 vCPUs (Intel Xeon).", "HSE06-D3(BJ) single point of a molecule in our DFT code, with a search for lower electronic states, 2 runs (2 to 6 atoms): 27 to 58 s each on 8 vCPUs (Intel Xeon).", "ωB97M-V single point of a molecule in our DFT code, with a search for lower electronic states, 2 runs (2 to 6 atoms): 53 to 98 s each on 8 vCPUs (Intel Xeon).", "HSE06-D3(BJ) single point in our DFT code, with a search for lower electronic states (126 atoms): 22 s on one H200.", "ωB97M-V single point in our DFT code, with a search for lower electronic states (126 atoms): 45 s on one H200.", "rev-vdW-DF2 single points on 5 structures in our DFT code, with a search for lower electronic states (132 atoms): 338 s on 16 vCPUs (AMD EPYC).", "RPBE single points on 5 structures in our DFT code, with a search for lower electronic states (132 atoms): 974 s on 16 vCPUs (Intel Xeon).", "HSE06-D3(BJ) single points on 5 structures in our DFT code, with a search for lower electronic states (132 atoms): 1,972 s on 16 vCPUs (AMD EPYC).", "ωB97M-V single points on 5 structures in our DFT code, with a search for lower electronic states (132 atoms): 18,546 s on 16 vCPUs (Intel Xeon).", "r²SCAN+rVV10 force constants by finite differences in our DFT code, 6 runs (126 to 132 atoms): 251 to 2,413 s each on 16 vCPUs (AMD EPYC, Intel Xeon).", "r²SCAN+rVV10 force constants by finite differences in our DFT code, 2 runs (2 to 6 atoms): 40 to 253 s each on 8 vCPUs (Intel Xeon)."]}